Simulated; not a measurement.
{"formula": "Zr4Sb2AsP", "space_group": "P-3m1", "property": "plasma frequency and Fermi velocity", "method": {"name": "r²SCAN", "program": "The DFT code and BoltzTraP2 26.3.1", "known_error": "In our tests on 28 metals, its plasma frequencies missed the measured ones by 13% in the median and were mostly too high, most of all in the magnets Fe and FeSn, at 1.7 and 2.6 times the measured."}, "notes": ["BoltzTraP2 interpolated the bands from 2459 irreducible k-points. The sums over the Fermi surface are at 300 K, without spin–orbit coupling. The plasma frequency is Drude's, unscreened. All electrons are taken to have one mean free path λ, which isn't calculated. Correlations that make electrons heavier are left out."], "structure": {"cell": {"a": 3.886, "c": 13.368}, "sites": [["Zr", "2d", "1/3", "2/3", 0.1097], ["Zr", "2d", "1/3", "2/3", 0.3992], ["Sb", "2d", "1/3", "2/3", 0.7468], ["As", "1a", 0, 0, 0], ["P", "1b", 0, 0, 0.5]], "relaxed_in": "r²SCAN", "starting_structure": "a calculated one from the Open Quantum Materials Database"}, "values": {"plasma_frequency_eV": 2.37, "rms_fermi_velocity_1e5_m_per_s": 4.06, "resistivity_times_mean_free_path_1e-16_ohm_m2": 39.8, "lowest_plasma_frequency_eV": 1.94, "highest_plasma_frequency_eV": 2.55, "resistivity_times_mean_free_path_along_best_axis_1e-16_ohm_m2": 34.4, "resistivity_times_mean_free_path_along_worst_axis_1e-16_ohm_m2": 57.7}, "ground_state": {"method": "r²SCAN", "program": "dft", "energy_above_hull_meV_per_atom": 2, "magnetic_order": "none"}, "notes_on_the_results": {"notes": ["The plasma frequency is 2.55 eV in the ab plane and 1.94 along c, with a root mean square of 2.37. On their own k-mesh, these sums have 0.28 states per eV and atom at the Fermi level.", "The resistivity times λ is 34.4 × 10⁻¹⁶ Ω m² in the ab plane and 57.7 along c, with a harmonic mean of 39.8."]}, "run_times": {"this_property": ["r²SCAN single point with band energies (8 atoms, 300 k-points, bands at 69 k-points): 15 s on 4 vCPUs (AMD EPYC).", "r²SCAN single point with band energies, 9 runs (8 atoms, 300 k-points): from 8 s (bands at 362 k-points) to 26 s (bands at 1,230 k-points) on 16 vCPUs (AMD EPYC), summing to 2.2 min.", "BoltzTraP2, band interpolation and Boltzmann transport, 5 runs (8 atoms, 7 bands): from 4 s (69 irreducible k-points) to 51 s (2,459 irreducible k-points) on 4 vCPUs (AMD EPYC), summing to 75 s.", "Together these used 41 vCPU-minutes."]}}